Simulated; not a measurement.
{"formula": "K3Y2AcO6", "space_group": "C2/m", "property": "effective masses", "method": {"name": "r²SCAN without spin–orbit coupling or phonons, as the bare bands' conductivity masses, averaged over each edge's carriers at 300 K", "program": "The DFT code and BoltzTraP2 26.3.1", "known_error": "In our tests against HSE06 with spin–orbit coupling, r²SCAN's mean masses were 8% off for the electrons of 12 semiconductors and 13% off for the holes of nine, which were mostly too light."}, "notes": ["A carrier's mass is the harmonic mean over directions.", "The distance to the next band is the least at one k-point, among the states within 0.1 eV of the edge.", "Spin–orbit coupling on its heavy atoms can change the masses markedly.", "Coordinates of k are in the reciprocal axes of the conventional cell.", "The remaining notes are on the crystal's structure and ground state.", "The gap in r²SCAN is typically 20 to 30% too narrow, by our tests.", "With spin–orbit coupling a gap in r²SCAN is usually too narrow, so it needn't be nearer the real one than the gap without."], "caution": "Some of these results are doubtful; see the notes after them.", "structure": {"cell": {"a": 16.233, "b": 3.574, "c": 7.507, "beta": 106.48}, "sites": [["K", "2a", 0, 0, 0], ["K", "4i", 0.3298, 0, 0.6702], ["Y", "4i", 0.3298, 0, 0.157], ["Ac", "2c", 0, 0, 0.5], ["O", "4i", 0.1612, 0, 0.6344], ["O", "4i", 0.1829, 0, 0.049], ["O", "4i", 0.4782, 0, 0.2597]], "relaxed_in": "r²SCAN", "starting_structure": "a calculated one from the Alexandria database"}, "values": {"electron_mass_mₑ": 0.66, "electron_masses_by_direction_mₑ": {"along c": 0.58, "along b": 0.6, "normal to the bc plane": 0.86}, "electron_density_of_states_mass_mₑ": 1.1, "effective_density_of_conduction_states_at_300_K_per_cm3": 2.8e+19, "conduction_bottom_at": "zone-boundary point k = (1, 0, 0)", "distance_to_the_next_conduction_band_eV": 0.16, "hole_mass_mₑ": 2.8, "hole_masses_by_direction_mₑ": {"along b": 1.9, "at 3° from the normal to the ab plane": 2.1, "at 3° from a": 10}, "hole_density_of_states_mass_mₑ": 4.2, "effective_density_of_valence_states_at_300_K_per_cm3": 2.1e+20, "valence_top_at": "zone-boundary point k = (0.5, 0.5, 0)", "distance_to_the_next_valence_band_eV": 0.07}, "ground_state": {"method": "r²SCAN", "program": "dft", "energy_above_hull_meV_per_atom": 31, "magnetic_order": "none"}, "notes_on_the_results": {"notes": ["HSE06 puts the conduction bottom at Γ, so the electrons' masses may differ from these."]}, "run_times": {"this_property": ["r²SCAN single point with band energies, 5 runs (12 atoms, 60 k-points): from 11 s (bands at 85 k-points) to 32 s (bands at 261 k-points) on 16 vCPUs (Intel Xeon), summing to 2.1 min.", "BoltzTraP2, band interpolation and Boltzmann transport (12 atoms, 8 bands, 613 irreducible k-points): 8 s on 4 vCPUs (AMD EPYC).", "Together these used 34 vCPU-minutes."]}}